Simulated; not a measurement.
{"formula": "Rb2Cd2PdCl8", "space_group": "C2/m", "property": "band gap", "method": {"name": "HSE06, without phonons or spin–orbit coupling, but for the values that name the coupling", "program": "dft", "known_error": "We have no test on such crystals, and in our tests on nine compounds of Pd, Pt or Ir without moments, none an oxide, fluoride or chloride, HSE06 missed the measured gap by 0.3 eV on average, either way."}, "notes": ["If this gap lies between the filled and the empty d levels of Pd, excitations within that shell can absorb light far below it.", "Coordinates of k are in the reciprocal axes of the conventional cell."], "structure": {"cell": {"a": 11.702, "b": 6.562, "c": 9.146, "beta": 107.83}, "sites": [["Rb", "4i", 0.3869, 0, 0.174], ["Cd", "4i", 0.1299, 0, 0.4106], ["Pd", "2a", 0, 0, 0], ["Cl", "4i", 0.0948, 0, 0.6854], ["Cl", "4i", 0.3493, 0, 0.5082], ["Cl", "8j", 0.1247, 0.2405, 0.1522]], "relaxed_in": "r²SCAN+rVV10", "starting_structure": "a calculated one from the Open Quantum Materials Database"}, "values": {"band_gap_eV": 3.39, "gap_type": "direct", "valence_top_at": "zone-boundary point k = (0.5, 0.5, 0)", "conduction_bottom_at": "zone-boundary point k = (0.5, 0.5, 0)", "least_direct_gap_eV": 3.39, "band_gap_with_spin_orbit_eV": 3.33}, "ground_state": {"method": "r²SCAN+rVV10", "program": "dft", "energy_above_hull_meV_per_atom": 35, "band_gap_eV": 2.08, "magnetic_order": "none"}, "notes_on_the_results": {"notes": ["The conduction bands are as low at a point near k = (0, 0.5, 0), to within 0.01 eV.", "The gap with spin–orbit coupling is HSE06's, less the 0.06 eV that the coupling takes from the gap in r²SCAN on this structure."]}, "run_times": {"this_property": ["HSE06 single point with band energies (13 atoms, 30 k-points, bands at 6 k-points): 34 s on 16 vCPUs (Intel Xeon).", "r²SCAN single point (13 atoms, 30 k-points): 13 s on 4 vCPUs (Intel Xeon).", "r²SCAN single point (13 atoms, 135 k-points): 8 s on 16 vCPUs (Intel Xeon).", "r²SCAN single point with band energies (13 atoms, 30 k-points, bands at 79 k-points): 14 s on 16 vCPUs (Intel Xeon).", "r²SCAN single point with band energies (13 atoms, 30 k-points, bands at 42 k-points): 27 s on 4 vCPUs (Intel Xeon).", "r²SCAN+SOC single point with band energies (13 atoms, 30 k-points, with a search for the band edges over many further k-points): 26 s on 16 vCPUs (Intel Xeon).", "Together these used 25 vCPU-minutes.", "Of these, the runs added for a study of the band edges with spin–orbit coupling (methods run: r²SCAN, r²SCAN+SOC) used 15 vCPU-minutes.", "A calculation may also rest on runs that weren't added for it."]}}